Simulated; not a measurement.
{"formula": "LaMnGa3", "space_group": "I-4m2", "property": "electric field gradients and quadrupole couplings", "method": {"name": "r²SCAN", "program": "dft", "known_error": "In our tests on 74 crystals, none a known magnet or with a U, 83 quadrupole couplings lay typically 10% from the measured ones, but small ones can be far off, and in four salts with nearly degenerate d orbitals Fe's Mössbauer splittings were mostly 1.6 to 3 times too large."}, "notes": ["The gradients are for atoms at rest. Vzz is the tensor's principal value of largest size. A coupling is the size of eQVzz/h, for the isotope's tabulated quadrupole moment Q (Stone, IAEA, INDC(NDS)-0833, 2021). A site's number counts its element's sites in the structure's order.", "The gradients are those of the magnetic state, whose order, uneven filling of the orbitals or slight distortion can give a site a gradient or an asymmetry that the structure's symmetry forbids. Where it makes a site's atoms differ, the largest is given. An NQR line leaves out the hyperfine field of that order, which would split it.", "The remaining notes are on the crystal's structure and ground state.", "r²SCAN can give a metal moments that are too large, or that the real one lacks, and can choose the wrong order."], "caution": "Some of these results are doubtful; see the notes after them.", "values": {"sites": {"La": {"Vzz_1e21_V_per_m2": 5.24, "asymmetry": 0.0, "isotope": "139La", "quadrupole_coupling_size_MHz": 26.1, "highest_NQR_line_MHz": 5.59}, "Mn": {"Vzz_1e21_V_per_m2": -4.14, "asymmetry": 0.0, "isotope": "55Mn", "quadrupole_coupling_size_MHz": 33.0, "highest_NQR_line_MHz": 9.91}, "Ga1": {"Vzz_1e21_V_per_m2": -1.13, "asymmetry": 0.0, "Vzz_axis": "along c", "isotope": "69Ga", "quadrupole_coupling_size_MHz": 4.67, "highest_NQR_line_MHz": 2.34}, "Ga2": {"Vzz_1e21_V_per_m2": -6.74, "asymmetry": 0.1, "Vzz_axis": "at right angles to c", "isotope": "69Ga", "quadrupole_coupling_size_MHz": 27.9, "highest_NQR_line_MHz": 13.9}}}, "structure": {"cell": {"a": 4.268, "c": 10.99}, "sites": [["La", "2a", 0, 0, 0], ["Mn", "2c", 0, 0.5, 0.25], ["Ga", "2d", 0, 0.5, 0.75], ["Ga", "4e", 0, 0, 0.3848]], "relaxed_in": "r²SCAN", "starting_structure": "a calculated one from the Alexandria database"}, "ground_state": {"method": "r²SCAN", "program": "dft", "energy_above_hull_meV_per_atom": 7, "magnetic_order": "ferromagnetic"}, "notes_on_the_results": {"notes": ["By Löwdin's projections, Ga1's p orbital along the axis of Vzz holds 0.76 electrons, and the two across it 0.79 each on average; Ga2's p orbital along the axis of Vzz holds 0.98 electrons, and the two across it 0.76 each on average. These counts move charge from anions to cations, so they compare only between sites with like neighbours, and to about 0.03 electron. In our tests such counts followed large changes of a gradient, but not always those of about 10%.", "At La and Mn, a coarser mesh of k-points may change the gradient by up to a quarter, or by 0.04 × 10²¹ V/m² where it is small."]}, "run_times": {"this_property": ["r²SCAN single point with electric field gradients (5 atoms, 4,000 k-points, spin-polarised): 50 s on 16 vCPUs (AMD EPYC).", "r²SCAN single point with electric field gradients (5 atoms, 1,944 k-points, spin-polarised): 1.8 min on 4 vCPUs (AMD EPYC).", "r²SCAN single point (5 atoms, 864 k-points, spin-polarised): 55 s on 4 vCPUs (AMD EPYC).", "Together these used 24 vCPU-minutes."]}}